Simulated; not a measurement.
{"material": "amorphous Al₆₂B₂₀Si₁₁Ca₇ oxide", "nominal_atomic_percent": {"Al": 24.6, "B": 7.94, "Ca": 2.78, "O": 60.32, "Si": 4.37}, "how_its_cells_were_made": "The learned potential PET-MAD-S 1.6 cooled 6 melts of about 98 atoms (starting temperature 3500 to 4000 K) at 97 to 110 K/ps, with its pressure corrected to DFT's, to 45% of their starting temperature, and then to 300 K in a few ps. VASP, in r²SCAN+rVV10 without spin, then relaxed each glass's atoms and volume at 0 K. Springs kept the hot anions from pairing. So fast a quench leaves more disorder than a real glass has, and the composition may really crystallise or unmix.", "cell": "Number 3 of 6. One cell's values scatter about the glass's.", "atoms_in_the_cell": {"Al": 24, "B": 8, "Ca": 2, "O": 60, "Si": 5}, "structure": {"method": "A learned potential's quench, last relaxed in r²SCAN+rVV10 by our DFT code.", "cubic_cell_side_angstrom": 10.203, "positions_angstrom": {"Al": [[4.09, 9.15, 0.82], [8.74, 3.72, 3.72], [2.73, 6.49, 9.94], [1.44, 3.94, 6.19], [8.72, 8.16, 0.62], [5.63, 3.2, 7.05], [3.12, 1.42, 8.07], [1.31, 9.3, 9.39], [8.3, 0.87, 5.24], [3.87, 8.5, 8.05], [4.11, 4.63, 4.49], [7.6, 1.44, 2.4], [0.6, 1.16, 6.87], [8.05, 3.22, 0.24], [5.92, 3.72, 1.96], [0.01, 5.72, 4.75], [4.99, 1.8, 9.9], [0.0, 5.42, 1.45], [9.32, 0.78, 9.64], [4.87, 7.83, 3.98], [2.32, 1.15, 1.2], [6.83, 6.0, 3.71], [2.9, 4.73, 1.96], [0.45, 6.84, 7.71]], "B": [[2.28, 6.86, 3.85], [4.85, 1.1, 2.81], [5.07, 6.47, 1.58], [8.64, 5.79, 9.49], [1.63, 1.44, 4.19], [7.57, 8.72, 2.97], [0.79, 2.93, 0.84], [8.39, 2.46, 7.57]], "Ca": [[0.59, 9.2, 3.32], [7.43, 5.57, 6.82]], "O": [[4.06, 5.77, 0.95], [1.6, 0.99, 2.92], [8.81, 6.7, 5.23], [7.43, 8.22, 6.6], [9.96, 3.83, 0.68], [4.88, 2.11, 8.16], [6.8, 7.78, 3.65], [5.59, 9.16, 7.9], [5.18, 6.08, 4.48], [5.29, 4.92, 7.36], [4.92, 3.06, 5.38], [0.68, 1.64, 0.46], [3.73, 7.1, 7.06], [9.19, 6.45, 0.43], [0.92, 0.78, 5.16], [8.97, 9.46, 4.87], [5.9, 1.95, 2.63], [8.29, 1.45, 0.81], [0.8, 5.61, 6.52], [4.89, 7.82, 1.95], [8.74, 8.29, 2.37], [5.06, 8.77, 5.41], [2.66, 5.51, 3.63], [3.94, 7.88, 9.72], [9.08, 6.23, 8.29], [0.96, 7.08, 4.09], [7.12, 9.98, 2.84], [7.44, 4.61, 4.54], [9.88, 9.31, 0.11], [1.43, 7.49, 9.04], [0.07, 3.88, 4.98], [10.18, 8.27, 6.84], [7.8, 0.17, 8.72], [4.33, 3.93, 2.8], [1.97, 3.25, 1.5], [2.29, 9.55, 0.75], [8.55, 1.9, 3.86], [6.15, 5.69, 2.02], [2.52, 2.49, 4.59], [9.62, 5.21, 3.05], [7.36, 3.21, 7.1], [7.73, 3.52, 2.11], [4.44, 0.76, 4.05], [3.22, 1.74, 9.89], [6.02, 3.06, 0.3], [4.09, 0.62, 1.79], [3.12, 4.68, 6.07], [1.67, 2.53, 7.3], [0.41, 0.36, 8.39], [5.45, 0.01, 10.13], [1.66, 5.87, 1.13], [9.1, 1.7, 6.62], [2.77, 9.82, 8.32], [3.58, 0.92, 6.43], [7.76, 4.81, 9.63], [3.1, 7.91, 3.78], [6.75, 0.54, 5.94], [8.84, 2.49, 8.85], [7.15, 8.19, 10.04], [2.94, 5.23, 8.71]], "Si": [[3.92, 1.77, 5.17], [8.91, 8.19, 5.88], [6.21, 9.29, 6.34], [6.62, 9.48, 9.23], [3.77, 5.53, 7.36]]}}, "density": {"method": "The volume that VASP's r²SCAN+rVV10 gave after the learned potential's quench.", "known_error": "It was 4% from the measured density (root mean square) in 45 oxide glasses and dense films.", "g_per_cm3": 2.99}, "thermal_conductivity": {"method": "Calculated by the harmonic theory of Allen and Feldman, in r²SCAN+rVV10 without spin, by our plane-wave PAW DFT code. That relaxed the cell's atoms again at its volume, to 0.003 eV/Å, and found its force constants by perturbation theory, at 500 eV and Γ. They were interpolated to 4×4×4 wavevectors, with the long-ranged forces of the Born charges. A mode's diffusivity sums its couplings to the others by the heat flux, and we gave that sum's delta function a Gaussian's standard deviation of 1.6 meV, which is four spacings of the lower half of the modes. The modes have Bose–Einstein statistics, and the structure is frozen at every temperature. Anharmonicity, the long free paths of sound waves, any electrons' heat and a film's interfaces are left out.", "known_error": "It usually reads low, and it failed its check on films. For about 55 bulk oxide glasses at room temperature, it gave a median 0.8 of the measured value, and 0.65 to 1.1 for eight in ten. About a quarter of those were measured as diffusivities, which we multiplied by our own heat capacities. For 19 oxide and nitride films the median was 0.8 too, but that range was 0.5 to 1.6, and it predicted the changes between one laboratory's films no better than assuming none. In–Zn and In–Ga–Zn oxides read 0.45 to 0.75, and no oxide of Hf or Zr could be checked. Other temperatures are nearly unchecked, and the cold values can be much lower still, as Si₃N₄'s was at 100 K.", "at_300_k_w_per_m_k": 1.19, "along_x_y_and_z_at_300_k_w_per_m_k": [1.18, 1.21, 1.19], "by_temperature_w_per_m_k": {"100 K": 0.489, "150 K": 0.75, "200 K": 0.945, "250 K": 1.09, "300 K": 1.19, "400 K": 1.32, "500 K": 1.4, "600 K": 1.45}}, "dielectric_response": {"method": "Perturbation theory in r²SCAN+rVV10 by our DFT code, on a shifted 2×2×2 mesh, with the ions' part from the harmonic modes at Γ. One soft mode can dominate that part in a cell.", "known_error": "These weren't themselves checked against measurements. In 356 oxide cells both constants were a median 2% above those of a method in VASP, whose static constant erred by about 25% against measured oxides. That one was 1.6 to 1.8 times too high for five of nine films with much La or Zr, and only 0.4 to 0.6 of the four highest measured constants, those of Nb₂O₅, SrTa₂O₆, LaLuO₃ and a bismuth borate.", "electronic_dielectric_constant": 2.72, "static_dielectric_constant": 7.44, "mean_born_charges_e": {"Al": 2.83, "B": 2.17, "Ca": 2.45, "O": -1.76, "Si": 3.1}}, "run_times": ["r²SCAN+rVV10 relaxation, perturbation theory with a field and Allen–Feldman sums in our DFT code (99 atoms): 345 s on 16 vCPUs (AMD EPYC)."]}